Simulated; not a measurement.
{"formula": "GeSe", "space_group": "Pmmn", "property": "band gap", "method": {"name": "HSE06, without phonons or spin–orbit coupling, but for the values that name the coupling", "program": "dft", "known_error": "In our tests on 27 semiconductors to which it gave under 1 eV, HSE06 missed the measured gap by 0.2 eV on average."}, "notes": ["HSE06's band edges were sought on its k-mesh, at points where the ground state's bands lie at or near their edges, and where its own levels pointed to a narrower gap. So a place that symmetry doesn't fix is usually taken from those bands, and is only rough.", "The change that spin–orbit coupling makes to the gap is from HSE06 made self-consistent with it.", "Coordinates of k are in the reciprocal axes of the conventional cell."], "caution": "The crystal's structure or ground state is in some doubt; see the notes after the results.", "structure": {"origin_choice": 2, "cell": {"a": 3.895, "b": 5.701, "c": 4.275}, "sites": [["Ge", "2a", 0.25, 0.25, 0.1815], ["Se", "2b", 0.25, 0.75, 0.2195]], "relaxed_in": "r²SCAN", "starting_structure": "a calculated one from the Alexandria database"}, "values": {"band_gap_eV": 0.43, "gap_type": "indirect", "valence_top_at": "near k = (0, 0.42, 0.5)", "conduction_bottom_at": "near k = (0, 0.44, 0.5)", "least_direct_gap_eV": 0.46, "least_direct_gap_at": "near k = (0, 0.43, 0.5)", "band_gap_with_spin_orbit_eV": 0.42, "least_direct_gap_with_spin_orbit_eV": 0.45}, "measured": ["Measured on GeSe (Pnma): band gap 1.0 eV (single crystal, optical absorption).", "Measured on GeSe (orthorhombic, Pnma): band gap 1.1 eV (indirect).", "Measured on GeSe (Pnma): smallest direct gap 1.15 eV (single crystal, room-temperature absorption)."], "ground_state": {"method": "r²SCAN", "program": "dft", "energy_above_hull_meV_per_atom": 85, "band_gap_eV": 0.25, "magnetic_order": "none"}, "notes_on_the_results": {"notes": ["At their nearest, the two edges' k-points lie 0.03 Å⁻¹ apart.", "The remaining notes are on the crystal's structure and ground state.", "Another structure of this formula, one from Alexandria in space group R-3m, lies 82 meV per atom below the crystal.", "Another structure of this formula, a measured one (COD 1528768) in space group Pnma, lies 49 meV per atom below the crystal."]}, "run_times": {"this_property": ["HSE06 single point with band energies, 3 runs (4 atoms, 245 k-points): from 16 s (bands at 7 k-points) to 20 s (bands at 11 k-points) on 16 vCPUs (AMD EPYC), summing to 52 s.", "r²SCAN+SOC single point with band energies (4 atoms, 120 k-points, with a search for the band edges over many further k-points): 8 s on 16 vCPUs (AMD EPYC).", "HSE06+SOC single point with band energies, 3 runs (4 atoms, 245 k-points): from 85 s (bands at 2 k-points) to 1.8 min (bands at 12 k-points) on 16 vCPUs (AMD EPYC), summing to 4.9 min.", "Together these used 95 vCPU-minutes."]}}